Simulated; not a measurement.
{"formula": "YCu2Sn2", "space_group": "P4/nmm", "property": "surface energy and work function", "of": {"face": "(1 0 0)", "termination": "YCu2Sn2, with YCu2Sn2 at 2.17 Å beneath it as cut"}, "method": {"name": "r²SCAN on a slab", "program": "dft", "known_error": "In our r²SCAN tests, work functions were 0.2 eV too low on average and up to 0.7 (37 faces of 16 crystals), and five elements' mean surface energies within 21% of measurement; compounds' are untested."}, "notes": ["The surface stress is rough: in our test on one face of a metal, it went from 0.8 to 1.9 N/m with the mesh and the thickness.", "The cut breaks 12.9 Y–Cu (3.33 to 3.35 Å), 12.9 Y–Sn (3.27 to 3.58 Å), 8.6 Cu–Sn (2.58 to 2.64 Å), 4.3 Cu–Cu (3.07 Å) and 4.3 Sn–Sn (3.07 Å) bonds per nm², for the two new faces together.", "The slab is bare and stoichiometric. A learned potential (PET-OMat) chose its cut and starting positions, from which r²SCAN relaxed it, with its middle held. A reconstruction may have been missed, and no other thickness was tried.", "The values leave out spin–orbit coupling.", "The remaining notes are on the crystal's structure and ground state.", "r²SCAN puts grey tin, the reference for Sn, about 0.1 eV per atom too far below white tin, the metal (against the real difference in Mehl et al., arXiv:2010.07168). So a metal's formation energy can be about 0.1 eV too high for each Sn atom, as our fit to measured intermetallics also finds, with a wide scatter. That changes its energy above the hull only where elemental Sn is a competing phase."], "caution": "The crystal's structure or ground state is in some doubt; see the notes after the results.", "structure": {"origin_choice": 2, "cell": {"a": 4.342, "c": 10.741}, "sites": [["Y", "2c", 0.25, 0.25, 0.235], ["Cu", "2a", 0.75, 0.25, 0], ["Cu", "2c", 0.25, 0.25, 0.6394], ["Sn", "2b", 0.75, 0.25, 0.5], ["Sn", "2c", 0.25, 0.25, 0.8703]], "relaxed_in": "r²SCAN", "starting_structure": "a calculated one from the Materials Project", "slab": {"atoms": 30, "thickness_A": 13.0, "surface_cell": {"a": 4.34, "b": 10.74, "gamma": 90.0}}}, "values": {"surface_energy_J_per_m2": 0.96, "work_function_eV": 4.25, "tensile_surface_stress_averaged_over_directions_N_per_m": 2.2, "outer_atoms_move_out_from_slab_middle_A": {"Y": -0.34, "Cu": -0.11, "Sn": 0.28}}, "ground_state": {"method": "r²SCAN", "program": "dft", "energy_above_hull_meV_per_atom": 48, "magnetic_order": "none"}, "notes_on_the_results": {"notes": ["The remaining notes are on the crystal's structure and ground state.", "Learned potentials relaxed some other structures of this formula and put them higher, and DFT didn't calculate them, so one may still be lower."]}, "run_times": {"this_property": ["The learned potential PET-OMat, first guess at the structure, which DFT may not use (10 atoms): 8 s on 4 vCPUs (AMD EPYC).", "The learned potential PET-OMat, screening and relaxations of candidate slabs, 3 runs (at most 112 atoms): from 35 s (1 face) to 4.9 min (13 faces) on 16 vCPUs, summing to 6.2 min.", "r²SCAN relaxation in a fixed cell (40 atoms, 27 k-points, cell with vacuum, 5 steps): 63 s on 16 vCPUs (AMD EPYC).", "r²SCAN single point, 2 runs: 88 s (10 atoms, 1,040 k-points) and 3.8 min (40 atoms, 52 k-points, cell with vacuum) on 4 vCPUs (Intel Xeon 6975P-C).", "r²SCAN relaxation in a fixed cell, 2 runs (cell with vacuum): 14 s (10 atoms, 81 k-points, 3 steps) and 55 s (30 atoms, 36 k-points, 6 steps) on 16 vCPUs (AMD EPYC).", "r²SCAN single point (10 atoms, 169 k-points, cell with vacuum): 45 s on 4 vCPUs (AMD EPYC).", "r²SCAN single point, 3 runs: from 12 s (10 atoms, 1,183 k-points) to 41 s (30 atoms, 78 k-points, cell with vacuum) on 16 vCPUs (AMD EPYC), summing to 73 s.", "Together these used 3.0 vCPU-hours.", "These runs were for 3 cuts of its faces together."]}}